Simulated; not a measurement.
{"formula": "Ba6Cu3N5", "space_group": "P4_2mc", "property": "refractive index and optical absorption", "method": {"name": "r²SCAN by independent particles, moved to HSE06's gap, without excitons, local fields, phonons or spin–orbit coupling", "program": "dft", "known_error": "In our tests on 54 crystals with direct gaps over 1.2 eV, it missed the refractive index measured below the gap by 3% on average, while Abbe numbers were about a quarter too high, and absorption near the edge was often only half the measured."}, "notes": ["The onsets share the error of HSE06's gap. In our tests on 80 compounds of Cu or Ag, HSE06 missed the measured gap by 0.35 eV on average, and was usually too narrow."], "values": {"refractive_index_at_long_wavelengths": 2.67, "electronic_permittivity": 7.14, "refractive_index_at_589_nm": 3.29, "refractive_index_at_589_nm_by_polarisation": {"across c": 3.24, "along c": 3.41}, "birefringence_at_long_wavelengths": 0.064, "birefringence_at_589_nm": 0.168, "abbe_number": null, "onset_of_direct_absorption_at_1_per_μm_eV": 1.83, "onset_above_band_gap_eV": 0.54, "onset_of_direct_absorption_at_10_per_μm_eV": 2.08, "direct_absorption_at_589_nm_per_μm": 11, "efficiency_of_an_ideal_solar_cell_0.5_μm_thick_by_direct_absorption_percent": 19.2}, "structure": {"cell": {"a": 9.062, "c": 7.675}, "sites": [["Ba", "2a", 0, 0, -0.011], ["Ba", "2c", 0, 0.5, 0], ["Ba", "8f", 0.2647, 0.3054, 0.6828], ["Cu", "2b", 0.5, 0.5, 0.4449], ["Cu", "4d", 0.3637, 0, 0.903], ["N", "2c", 0, 0.5, 0.5876], ["N", "4d", 0.2255, 0, 0.7235], ["N", "4e", 0.2966, 0.5, 0.9562]], "relaxed_in": "r²SCAN", "starting_structure": "a guess, made by putting other elements into another crystal's structure, and relaxing or resizing it with learned potentials"}, "ground_state": {"method": "r²SCAN", "program": "dft", "energy_above_hull_meV_per_atom": 7, "magnetic_order": "none"}, "notes_on_the_results": {"notes": ["Every transition is moved up by 0.70 eV, which makes the least direct gap 1.53 eV, as in HSE06. The band gap in HSE06 is 1.29 eV, and without phonons nothing is absorbed between the two.", "The transition across r²SCAN's least direct gap, at Γ, is forbidden or nearly so: its Kane energy 2|p|²/m is under 0.01 eV. The first transition at that point whose mean Kane energy is 1 eV or more lies 1.92 eV higher.", "Direct absorption that is under 1 per μm, but can still matter in a thick piece, begins at the least direct gap of 1.53 eV.", "The polarisations' onsets lie close together: their spread, from where one reaches 1 per μm to where all do, is 0.02 eV.", "Up to 9 eV, the mean ε₂, smoothed by 0.1 eV, has peaks of 6.5 at 2.8 eV and 7.7 at 4.3 eV.", "Light of 589 nm lies above the direct gap, so the index there is the real part of a complex one, which we haven't tested and which can change fast with the wavelength. The mean index doesn't rise from 656 nm to 486, where it is 3.26 and 3.17, so it has no Abbe number.", "Sunlight (AM1.5G) offers 36.1 mA/cm² above the band gap of 1.29 eV, of which a film 500 nm thick on a mirror, with no reflection at its front, absorbs 21.3 by direct transitions. With only the radiative loss of a perfect absorber with that gap, a film's efficiency would be 19.2%.", "The remaining notes are on the crystal's structure and ground state.", "At its size, the gap in r²SCAN is typically 20 to 40% too narrow, by our tests, and can be under half the real one."]}, "run_times": {"this_property": ["HSE06 single point with band energies (28 atoms, 36 k-points, bands at 4 k-points): 92 s on 32 vCPUs (AMD EPYC).", "r²SCAN single point with independent-particle optics (28 atoms, 54 k-points, 178 empty bands, k·p interpolation between the k-points): 19 min on 16 vCPUs (AMD EPYC).", "r²SCAN single point with independent-particle optics (28 atoms, 54 k-points, 1 k-point for the optics, 101 empty bands): 2.7 min on 4 vCPUs (AMD EPYC).", "Together these used 6.2 vCPU-hours."]}}